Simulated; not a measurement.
{"material": "amorphous SiO₂/largely crystalline HfO₂ with an oxide layer of 50% Nb and 50% Sc, at 10.9×10¹⁴ cations/cm²", "family": "thinner and thicker dipole layers between amorphous silica and largely crystalline hafnia", "design": {"dopant": "Nb", "codopant": "Sc", "share": 50, "cations": 12}, "added_cations_1e14_per_cm2": {"Nb": 5.44, "Sc": 5.44}, "method": "Learned potentials made this structure. NEP89 quenched the two films, and PET-MAD relaxed them, and then, with every mass set to 25 u, melted the middle of the stack at 5000 K, held it at 3200 K for 4.5 ps, cooled it to 1400 K in 9 ps and then to 100 K, and relaxed it. r²SCAN at 500 eV (PAW, Γ point, dipole correction) then relaxed it for up to 12 steps, towards 0.12 eV/Å. Atoms tagged 0 stayed where the potentials put them, and those tagged 2 moved as one body. The undoped stacks' and crystalline oxides' values were calculated beforehand in the DFT code, with the same PAW files. A threshold shift is the vacuum step of a blank, which is the same stack with a layer of HfO₂, less this stack's. The blank's layer has as many cations as this one. What HSE06 adds to the blank is taken from a blank with eight. No cell was tested for whether bonds still join the silica to the hafnia.", "check_against_measurements": "At this dose the method failed its check. With La, Al and Y, mean shifts from the blank were 0.37 V off, where predicting no shift gives 0.29, though the three came out in the measured order. From the stack with no layer, which wasn't the check's zero, they were 0.20 V off. The measured values were interpolated or scaled from other doses, and the other elements and quantities are unchecked at this one. No measured shift was compared for Nb. Measured with Sc alone, in other stacks: −0.05 V for a whole film of its oxide, with fixed charge taken out (Adachi et al., ECS Transactions 11(4), 157, 2007).", "limits": "There is no silicon channel, gate metal or fixed charge, and the layer was put at the interface by hand. The potentials have no explicit long-range electrostatics. PET-MAD's energies favour large dipoles more than r²SCAN's do, so it probably exaggerates differences between layers. The slab's free faces can set its gap. The melt's height is fixed by an assumed volume for each oxide, which the added thickness mostly repeats.", "note": "This is one small glass. Its step scatters from glass to glass by 0.6 to 1.2 V, depending on the layer, so only the mean of many is a prediction. A state's shares are as the DFT code divides it among the atoms, and another division would give other shares.", "zero_of_the_shifts": "The blank only adds HfO₂ to HfO₂, which should shift nothing, yet its vacuum step lies 0.41 ± 0.05 V from that of the stack with no layer, for an unknown cause. So the zero of these shifts is unsure by about that much, and those from the blank were mostly more negative than the measured ones. This layer's mean shift is negative from the blank and positive from the stack with no layer, so the calculation doesn't show which way it moves a threshold.", "threshold_shift_of_all_cells_V": {"mean": -0.199, "standard_error": 0.065, "cells": 128, "mean_from_the_stack_with_no_layer": 0.211}, "r2SCAN": {"vacuum_step_hafnia_less_silica_eV": -1.491, "slab_gap_eV": 3.378, "highest_filled_state_shares": {"O": 0.95, "Si": 0.0, "Hf": 0.05, "Sc": 0.0, "Nb": 0.0}, "lowest_empty_state_shares": {"O": 0.32, "Si": 0.01, "Hf": 0.03, "Sc": 0.06, "Nb": 0.58}, "threshold_shift_V": -1.055, "largest_force_left_eV_per_angstrom": 0.074, "dopants": {"Nb": {"effective_coordination_number": 4.82, "oxygen_bond_angstrom": 1.926, "share_of_its_oxygens_on_Si": 0.19, "share_of_its_oxygens_on_Hf": 0.5}, "Sc": {"effective_coordination_number": 4.63, "oxygen_bond_angstrom": 2.063, "share_of_its_oxygens_on_Si": 0.16, "share_of_its_oxygens_on_Hf": 0.6}}, "Si_O_Si_bridges": 44, "oxygens_on_one_Si": 9, "O_O_bonds": 0}, "structure_from_the_learned_potentials": {"cell_angstrom": [10.5, 10.5, 31.0], "elements": "O O Si O O O O Si Si O O Si O O O Si O O Si Si Si O O Si O O O Si O O Si Si O O O O O Si Si O O O Si Si O O Si O O Si O O O O O O O O O Si O Si Si O O O O Si Si O O Si Hf O O O Hf Hf O O O Hf O Hf O Hf Hf O O Hf Hf O O O O Hf O O O O Hf Hf O Hf Hf O O O O O O O O O Hf Hf Hf Hf O O O O O Hf O O Hf O O O O Hf O O O Hf Hf O O O Hf O O O O O O Sc O O O O O Nb Sc O Sc Nb O O O Nb O O O O O O O O O Sc O Nb Sc O Nb Sc O Nb", "tags": "100010111010110001101101111100110011101101010001000101011110010100001000112212121111212222222122211212122112112211121222122111111112122211221221111111111111111111111111111111111111", "positions_angstrom": [[0.147, 3.402, 12.803], [0.514, 7.755, 8.195], [7.578, 5.099, 6.233], [5.448, 2.96, 7.587], [10.383, 9.963, 11.382], [6.96, 9.418, 6.016], [0.517, 5.938, 18.501], [9.093, 3.755, 12.933], [2.655, 0.533, 9.699], [1.35, 4.02, 5.649], [8.075, 7.046, 19.816], [0.034, 3.964, 6.633], [1.313, 1.319, 10.135], [9.72, 7.653, 12.428], [3.249, 5.728, 5.879], [6.077, 6.374, 8.487], [7.47, 6.648, 5.659], [9.923, 6.303, 10.024], [0.89, 2.458, 11.536], [3.808, 7.034, 6.643], [6.424, 2.63, 11.844], [7.807, 2.61, 12.764], [5.039, 7.69, 5.814], [9.663, 0.599, 10.43], [1.848, 3.663, 10.939], [8.141, 0.05, 10.701], [5.926, 4.164, 11.922], [5.033, 4.996, 10.854], [6.71, 7.757, 7.92], [0.316, 5.029, 7.825], [6.827, 0.541, 9.931], [10.054, 9.205, 12.786], [4.504, 6.445, 8.017], [2.979, 3.756, 7.72], [9.826, 2.072, 11.087], [3.287, 0.092, 11.132], [0.641, 4.879, 15.896], [4.164, 3.02, 8.544], [10.01, 6.261, 11.653], [0.863, 9.527, 13.743], [4.05, 3.232, 5.396], [1.974, 5.968, 9.592], [5.555, 2.891, 5.981], [8.176, 8.344, 18.796], [9.461, 0.794, 8.827], [3.743, 1.508, 8.953], [9.966, 0.881, 7.298], [6.68, 2.133, 10.324], [0.534, 10.145, 6.985], [2.902, 4.169, 6.129], [2.411, 9.718, 8.724], [5.97, 6.088, 10.087], [6.595, 4.036, 5.469], [3.398, 8.139, 15.173], [0.008, 2.388, 7.021], [4.742, 9.611, 13.053], [5.702, 10.132, 10.639], [3.682, 5.574, 11.569], [1.068, 5.928, 12.044], [0.559, 6.25, 8.836], [9.084, 4.483, 6.067], [4.734, 0.135, 11.806], [1.488, 8.949, 7.639], [4.492, 3.905, 9.82], [8.576, 0.774, 6.487], [6.12, 1.372, 5.806], [6.996, 5.216, 7.768], [7.029, 0.372, 6.742], [2.157, 5.249, 11.045], [2.605, 8.134, 6.753], [6.599, 0.377, 8.366], [6.583, 7.89, 6.296], [4.105, 3.894, 21.344], [8.271, 3.964, 19.794], [6.524, 5.53, 25.596], [1.605, 0.282, 23.79], [4.524, 4.964, 18.233], [2.716, 9.029, 24.072], [5.311, 8.73, 20.956], [9.382, 3.78, 23.591], [8.65, 6.445, 15.39], [10.139, 3.083, 15.922], [7.957, 2.313, 16.272], [9.46, 3.846, 21.462], [4.082, 2.032, 25.56], [1.863, 9.196, 20.092], [0.13, 0.278, 25.177], [4.135, 0.282, 23.596], [9.331, 2.031, 25.551], [2.719, 2.031, 24.08], [7.966, 5.529, 24.068], [9.329, 5.534, 25.547], [6.526, 9.025, 25.596], [3.426, 2.021, 21.701], [1.273, 2.03, 25.604], [5.381, 0.276, 25.181], [4.133, 3.779, 23.596], [2.845, 9.122, 21.925], [8.637, 1.991, 21.772], [6.852, 3.777, 23.789], [4.354, 7.149, 21.539], [5.379, 7.277, 25.174], [0.677, 3.449, 20.35], [5.38, 3.778, 25.182], [7.968, 2.029, 24.074], [0.058, 5.564, 21.593], [2.325, 8.756, 18.028], [1.602, 3.78, 23.79], [5.381, 6.561, 19.516], [6.162, 0.816, 21.132], [9.38, 7.278, 23.585], [6.852, 0.278, 23.786], [2.862, 5.513, 21.941], [3.701, 10.116, 19.614], [7.466, 3.06, 18.094], [0.127, 3.78, 25.179], [4.596, 8.384, 18.7], [2.716, 5.531, 24.074], [1.272, 5.532, 25.598], [9.384, 0.283, 23.589], [0.561, 7.793, 20.584], [4.13, 7.277, 23.59], [6.525, 2.026, 25.6], [4.396, 0.145, 21.442], [8.956, 9.514, 19.552], [6.445, 4.721, 17.55], [8.012, 0.27, 20.89], [4.232, 6.761, 17.314], [9.996, 1.459, 14.627], [8.869, 7.792, 17.448], [2.659, 2.078, 18.24], [0.127, 7.279, 25.171], [8.171, 9.062, 21.979], [1.599, 7.28, 23.779], [4.082, 9.027, 25.546], [7.966, 9.028, 24.066], [6.878, 5.416, 20.332], [3.076, 4.565, 19.639], [6.85, 7.279, 23.779], [1.274, 9.026, 25.596], [1.48, 5.854, 20.266], [9.331, 9.03, 25.542], [4.08, 5.532, 25.552], [5.468, 5.458, 21.828], [0.625, 7.541, 15.994], [0.83, 10.353, 16.257], [6.655, 8.952, 18.449], [8.051, 0.948, 14.667], [8.89, 5.152, 12.119], [5.536, 2.007, 17.393], [3.156, 0.345, 15.174], [5.32, 1.563, 12.427], [10.257, 2.275, 17.847], [4.893, 9.473, 14.913], [7.348, 4.977, 15.584], [8.025, 10.19, 16.338], [3.548, 2.18, 16.48], [10.097, 6.04, 16.87], [5.556, 3.824, 19.833], [3.039, 7.365, 19.968], [1.648, 2.419, 15.573], [1.848, 8.873, 16.238], [0.864, 0.449, 20.007], [8.114, 5.459, 21.94], [8.936, 4.48, 17.158], [3.763, 4.215, 16.518], [8.837, 3.979, 14.52], [8.766, 9.633, 13.757], [5.988, 0.563, 15.195], [1.684, 1.543, 12.717], [4.836, 9.747, 17.063], [8.296, 8.37, 15.423], [7.474, 1.107, 18.819], [6.491, 0.318, 17.293], [9.324, 7.364, 21.517], [6.29, 8.317, 15.113], [1.06, 2.064, 19.115], [4.009, 6.023, 15.423], [5.663, 5.482, 14.792], [1.393, 0.855, 14.413]]}, "structure_after_r2SCAN": {"cell_angstrom": [10.5, 10.5, 31.0], "elements": "O O Si O O O O Si Si O O Si O O O Si O O Si Si Si O O Si O O O Si O O Si Si O O O O O Si Si O O O Si Si O O Si O O Si O O O O O O O O O Si O Si Si O O O O Si Si O O Si Hf O O O Hf Hf O O O Hf O Hf O Hf Hf O O Hf Hf O O O O Hf O O O O Hf Hf O Hf Hf O O O O O O O O O Hf Hf Hf Hf O O O O O Hf O O Hf O O O O Hf O O O Hf Hf O O O Hf O O O O O O Sc O O O O O Nb Sc O Sc Nb O O O Nb O O O O O O O O O Sc O Nb Sc O Nb Sc O Nb", "tags": "100010111010110001101101111100110011101101010001000101011110010100001000112212121111212222222122211212122112112211121222122111111112122211221221111111111111111111111111111111111111", "positions_angstrom": [[0.148, 3.395, 12.788], [0.514, 7.755, 8.195], [7.578, 5.099, 6.233], [5.448, 2.96, 7.587], [10.383, 9.963, 11.359], [6.96, 9.418, 6.016], [0.581, 5.873, 18.455], [9.092, 3.738, 12.915], [2.658, 0.531, 9.696], [1.35, 4.02, 5.649], [8.148, 7.009, 19.787], [0.034, 3.964, 6.633], [1.325, 1.334, 10.126], [9.73, 7.65, 12.419], [3.249, 5.728, 5.879], [6.077, 6.374, 8.487], [7.47, 6.648, 5.659], [9.926, 6.29, 10.024], [0.901, 2.46, 11.515], [3.808, 7.034, 6.643], [6.415, 2.635, 11.822], [7.803, 2.606, 12.725], [5.039, 7.69, 5.814], [9.651, 0.603, 10.426], [1.858, 3.672, 10.933], [8.13, 0.072, 10.711], [5.917, 4.167, 11.921], [5.031, 5.002, 10.85], [6.71, 7.757, 7.92], [0.316, 5.029, 7.825], [6.821, 0.552, 9.927], [10.064, 9.203, 12.763], [4.504, 6.445, 8.017], [2.979, 3.756, 7.72], [9.831, 2.079, 11.067], [3.283, 0.074, 11.126], [0.666, 4.853, 15.826], [4.164, 3.02, 8.544], [10.014, 6.254, 11.652], [0.874, 9.514, 13.716], [4.05, 3.232, 5.396], [1.976, 5.978, 9.587], [5.555, 2.891, 5.981], [8.237, 8.308, 18.766], [9.461, 0.794, 8.827], [3.743, 1.508, 8.953], [9.966, 0.881, 7.298], [6.669, 2.145, 10.302], [0.534, 10.145, 6.985], [2.902, 4.169, 6.129], [2.411, 9.718, 8.724], [5.97, 6.094, 10.087], [6.595, 4.036, 5.469], [3.428, 8.107, 15.161], [0.008, 2.388, 7.021], [4.764, 9.61, 13.043], [5.698, 10.138, 10.626], [3.681, 5.582, 11.561], [1.069, 5.925, 12.039], [0.559, 6.25, 8.836], [9.084, 4.483, 6.067], [4.73, 0.131, 11.796], [1.488, 8.949, 7.639], [4.493, 3.907, 9.818], [8.576, 0.774, 6.487], [6.12, 1.372, 5.806], [6.996, 5.216, 7.768], [7.029, 0.372, 6.742], [2.16, 5.257, 11.037], [2.605, 8.134, 6.753], [6.599, 0.377, 8.366], [6.583, 7.89, 6.296], [4.202, 3.83, 21.298], [8.356, 3.914, 19.764], [6.661, 5.458, 25.56], [1.742, 0.21, 23.754], [4.593, 4.936, 18.212], [2.853, 8.956, 24.036], [5.405, 8.669, 20.935], [9.519, 3.708, 23.555], [8.662, 6.407, 15.373], [10.186, 3.058, 15.889], [7.979, 2.253, 16.26], [9.552, 3.785, 21.424], [4.219, 1.96, 25.524], [1.938, 9.141, 20.054], [0.267, 0.206, 25.141], [4.272, 0.21, 23.56], [9.468, 1.959, 25.515], [2.856, 1.959, 24.045], [8.103, 5.457, 24.032], [9.466, 5.462, 25.511], [6.662, 8.952, 25.56], [3.527, 1.959, 21.668], [1.41, 1.958, 25.568], [5.518, 0.204, 25.145], [4.27, 3.706, 23.561], [2.942, 9.047, 21.888], [8.723, 1.933, 21.745], [6.988, 3.705, 23.753], [4.44, 7.091, 21.498], [5.516, 7.204, 25.138], [0.754, 3.356, 20.327], [5.517, 3.706, 25.146], [8.105, 1.956, 24.038], [0.153, 5.507, 21.536], [2.334, 8.728, 17.99], [1.739, 3.708, 23.755], [5.458, 6.511, 19.49], [6.252, 0.758, 21.118], [9.517, 7.206, 23.549], [6.989, 0.206, 23.751], [2.96, 5.455, 21.898], [3.781, 10.05, 19.58], [7.522, 3.025, 18.078], [0.264, 3.707, 25.144], [4.676, 8.331, 18.664], [2.853, 5.459, 24.038], [1.409, 5.46, 25.562], [9.521, 0.211, 23.553], [0.644, 7.736, 20.536], [4.267, 7.205, 23.554], [6.662, 1.954, 25.564], [4.489, 0.077, 21.41], [9.025, 9.484, 19.502], [6.496, 4.682, 17.514], [8.099, 0.21, 20.871], [4.285, 6.731, 17.301], [10.025, 1.434, 14.598], [8.913, 7.75, 17.416], [2.723, 2.019, 18.211], [0.264, 7.207, 25.136], [8.284, 8.997, 21.942], [1.736, 7.208, 23.744], [4.219, 8.955, 25.51], [8.103, 8.956, 24.03], [6.966, 5.37, 20.305], [3.161, 4.502, 19.61], [6.987, 7.206, 23.743], [1.411, 8.954, 25.56], [1.566, 5.81, 20.213], [9.468, 8.958, 25.506], [4.217, 5.46, 25.516], [5.566, 5.4, 21.794], [0.637, 7.519, 15.945], [0.843, 10.336, 16.225], [6.719, 8.912, 18.424], [8.07, 0.932, 14.64], [8.895, 5.154, 12.129], [5.569, 1.974, 17.366], [3.162, 0.291, 15.166], [5.302, 1.572, 12.395], [10.308, 2.241, 17.809], [4.925, 9.438, 14.902], [7.358, 4.951, 15.558], [8.057, 10.154, 16.297], [3.587, 2.164, 16.45], [10.136, 6.01, 16.831], [5.646, 3.773, 19.793], [3.12, 7.314, 19.915], [1.686, 2.39, 15.546], [1.862, 8.86, 16.204], [0.931, 0.394, 19.982], [8.217, 5.399, 21.904], [8.98, 4.441, 17.121], [3.786, 4.192, 16.514], [8.834, 3.925, 14.507], [8.782, 9.633, 13.724], [6.006, 0.55, 15.167], [1.696, 1.552, 12.699], [4.894, 9.708, 17.034], [8.345, 8.338, 15.387], [7.521, 1.065, 18.793], [6.54, 0.296, 17.265], [9.42, 7.291, 21.482], [6.333, 8.298, 15.073], [1.117, 1.995, 19.071], [4.007, 5.996, 15.415], [5.662, 5.473, 14.785], [1.418, 0.835, 14.384]]}, "run_times": ["melt and quench of 2 cells with the learned potential PET-MAD, 64 runs (180 atoms): 2,268 to 5,567 s each on 4 vCPUs (AMD EPYC, Intel Xeon).", "r²SCAN relaxation, 128 runs (180 atoms): 93 to 1,139 s each on 16 vCPUs (AMD EPYC, Intel Xeon).", "HSE06 single point, 4 runs (180 atoms): 490 to 1,133 s each on 16 vCPUs (AMD EPYC, Intel Xeon)."]}